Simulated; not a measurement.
{"formula": "AgGaS2", "space_group": "I-42d", "property": "electric field gradients and quadrupole couplings", "method": {"name": "r²SCAN", "program": "dft", "known_error": "In our tests on 74 crystals, 83 quadrupole couplings of various elements lay typically 10% from the measured ones, and within 25% four times in five, though small ones can be far off."}, "notes": ["The gradients are for atoms at rest. Vzz is the tensor's principal value of largest size. A coupling is the size of eQVzz/h, for the isotope's tabulated quadrupole moment Q (Stone, IAEA, INDC(NDS)-0833, 2021).", "The remaining notes are on the crystal's structure and ground state.", "r²SCAN puts Cu's and Ag's filled d levels too high, so such a compound's gap is typically 0.6 to 1.1 eV too narrow, and can close."], "caution": "Some of these results are doubtful; see the notes after them.", "values": {"sites": {"Ag": {"Vzz_1e21_V_per_m2": 5.4, "asymmetry": 0.0}, "Ga": {"Vzz_1e21_V_per_m2": -0.128, "asymmetry": 0.01, "Vzz_axis": "along c", "isotope": "69Ga", "quadrupole_coupling_size_MHz": 0.528, "highest_NQR_line_MHz": 0.264}, "S": {"Vzz_1e21_V_per_m2": -8.23, "asymmetry": 0.87, "isotope": "33S", "quadrupole_coupling_size_MHz": 13.8, "highest_NQR_line_MHz": 7.73}}}, "structure": {"cell": {"a": 5.756, "c": 10.392}, "sites": [["Ag", "4a", 0, 0, 0], ["Ga", "4b", 0, 0, 0.5], ["S", "8d", 0.2893, 0.25, 0.125]], "relaxed_in": "r²SCAN", "starting_structure": "a calculated one from the Materials Project"}, "ground_state": {"method": "r²SCAN", "program": "dft", "energy_above_hull_meV_per_atom": 0, "magnetic_order": "none"}, "notes_on_the_results": {"notes": ["By Löwdin's projections, Ga's p orbital along the axis of Vzz holds 0.56 electrons, and the two across it 0.56 each on average. These counts move charge from anions to cations, so they compare only between sites with like neighbours, and to about 0.03 electron. So small an imbalance says little about the gradient.", "Where the asymmetry is near 1, Vzz's sign and axis say little.", "The remaining notes are on the crystal's structure and ground state.", "The crystal's relaxation began in space group Cc with 8 atoms in the primitive cell, and ended within 0.03 Å of the higher symmetry of space group I-42d."]}, "run_times": {"this_property": ["r²SCAN single point with electric field gradients (8 atoms, 245 k-points): 28 s on 4 vCPUs (Intel Xeon).", "r²SCAN single point (8 atoms, 245 k-points): 40 s on 4 vCPUs (AMD EPYC).", "Together these used 4.5 vCPU-minutes."]}}